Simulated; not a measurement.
{"formula": "Ta2NiRuSn2", "space_group": "I-42d", "property": "band gap", "method": {"name": "HSE06, without phonons or spin–orbit coupling, but for the values that name the coupling", "program": "dft", "known_error": "In our tests on eight compounds of Cr, Fe, Co or Ni without moments, HSE06's gap was always wider than the measured one, by 0.5 to 2.3 eV, about as much as it lay above plain r²SCAN's."}, "notes": ["In our tests on eight semiconductors of Ru or Ir, HSE06's gaps were 0.3 eV wider than measured on average, and r²SCAN's were the nearer in six.", "HSE06's band edges were sought on its k-mesh, at points where the ground state's bands lie at or near their edges, and where its own levels pointed to a narrower gap. So a place that symmetry doesn't fix is usually taken from those bands, and is only rough.", "The change that spin–orbit coupling makes to the gap is from HSE06 made self-consistent with it.", "Coordinates of k are in the reciprocal axes of the conventional cell."], "structure": {"cell": {"a": 6.077, "c": 12.111}, "sites": [["Ta", "8d", 0.2524, 0.25, 0.125], ["Ni", "4a", 0, 0, 0], ["Ru", "4b", 0, 0, 0.5], ["Sn", "8d", 0.7621, 0.25, 0.125]], "relaxed_in": "r²SCAN", "starting_structure": "a calculated one from the Open Quantum Materials Database"}, "values": {"band_gap_eV": 0.64, "gap_type": "indirect", "valence_top_at": "Γ", "conduction_bottom_at": "near k = (0, 0, 0.8)", "least_direct_gap_eV": 0.97, "least_direct_gap_at": "Γ", "band_gap_with_spin_orbit_eV": 0.64, "least_direct_gap_with_spin_orbit_eV": 0.93}, "ground_state": {"method": "r²SCAN", "program": "dft", "energy_above_hull_meV_per_atom": 0, "band_gap_eV": 0.43, "band_gap_with_spin_orbit_eV": 0.42, "magnetic_order": "none"}, "run_times": {"this_property": ["HSE06 single point with band energies, 2 runs (12 atoms): 21 s (16 k-points, bands at 1 k-point) and 66 s (75 k-points, bands at 5 k-points) on 16 vCPUs (AMD EPYC).", "HSE06+SOC single point with band energies (12 atoms, 16 k-points, bands at 1 k-point): 2.9 min on 16 vCPUs (AMD EPYC).", "Together these used 69 vCPU-minutes."]}}